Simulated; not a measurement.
{"formula": "KTl2BiI6", "space_group": "R3", "property": "orbital make-up of the electronic states", "method": {"name": "r²SCAN+rVV10, with Löwdin's projections of the states", "program": "our DFT code", "known_error": "In our tests on 61 crystals, our DFT code and VASP agreed within 0.05 eV on a centre and 1 point on a share nine times in ten, but another choice of orbitals often changes a share by 10 to 60% of itself, and typically moves a centre by 0.1 eV, or by 0.3 for an early metal's d and 0.7 for a metal's p."}, "notes": ["Our DFT code projects the states on free atoms' orbitals, made orthogonal by Löwdin's method, and our own script averages over energy, so counts and shares are approximate.", "A shell's centre is the mean energy of the middle 80% of its filled states, over all its element's atoms, and its marks are the means around their 10% and 90% points. Its count includes its share of the bonds, so a formally empty shell has one too.", "Energies are from the valence-band top, and states are counted down to −17 eV. A shell may have gaps between its marks, so its centre is a mean and needn't be a level. Weight in a distant band can pull a mark far out, and the centre too.", "The shares of the highest filled and the lowest empty state are means over any states that are degenerate with them. Those within 0.3 eV can differ, since a flatter band nearby can outweigh that state.", "The rest of the states lies in shells that aren't named, such as most elements' outer s, or in no orbital, as between the atoms. Most metals' empty p shells aren't projected on, so their neighbours' counts and shares take in part of that weight.", "These states are calculated without spin–orbit coupling, which would split Bi 6p, I 5p and Tl 6p.", "The remaining notes are on the crystal's structure and ground state.", "Without spin–orbit coupling, the gap in r²SCAN+rVV10 of a compound of Pb, Bi or Po can be far wider than the real one, as it is in PbTe and Bi₂Te₃.", "With spin–orbit coupling a gap in r²SCAN+rVV10 is usually too narrow, so it needn't be nearer the real one than the gap without."], "structure": {"cell": {"a": 8.669, "c": 21.051}, "sites": [["K", "3a", 0, 0, 0], ["Tl", "3a", 0, 0, 0.2042], ["Tl", "3a", 0, 0, 0.7237], ["Bi", "3a", 0, 0, 0.5139], ["I", "9b", 0.0054, 0.7215, 0.6037], ["I", "9b", 0.0621, 0.3485, 0.0998]], "relaxed_in": "r²SCAN+rVV10", "starting_structure": "a calculated one from the Alexandria database"}, "values": {"filled_shells": {"K 3p": {"electrons_per_atom": 6.0, "centre_eV": -13.03, "lower_mark_eV": -13.1, "upper_mark_eV": -12.8}, "Tl 6s": {"electrons_per_atom": 2.0, "centre_eV": -3.79, "lower_mark_eV": -4.6, "upper_mark_eV": -0.3}, "Tl 6p": {"electrons_per_atom": 0.9, "centre_eV": null, "lower_mark_eV": null, "upper_mark_eV": -0.9}, "Bi 6s": {"electrons_per_atom": 2.0, "centre_eV": -10.2, "lower_mark_eV": -12.5, "upper_mark_eV": -4.3}, "Bi 6p": {"electrons_per_atom": 2.2, "centre_eV": null, "lower_mark_eV": null, "upper_mark_eV": -2.6}, "I 5p": {"electrons_per_atom": 5.3, "centre_eV": -1.27, "lower_mark_eV": -3.0, "upper_mark_eV": -0.4}}, "shares_within_0.3_eV_of_the_valence_band_top_percent": {"I 5p": 80, "Tl 6s": 17, "Tl 6p": 1, "Bi 6s": 1, "the rest": 1}, "shares_within_0.3_eV_of_the_conduction_band_bottom_percent": {"Bi 6p": 51, "I 5p": 26, "Tl 6p": 11, "the rest": 12}, "shares_of_the_highest_filled_state_percent": {"I 5p": 74, "Tl 6s": 23, "Tl 6p": 2, "the rest": 1}, "shares_of_the_lowest_empty_state_percent": {"Bi 6p": 51, "I 5p": 23, "Tl 6p": 9, "the rest": 17}}, "ground_state": {"method": "r²SCAN+rVV10", "program": "our DFT code", "energy_above_hull_meV_per_atom": 53, "magnetic_order": "none"}, "notes_on_the_results": {"notes": ["Part of Tl 6p lies far down, among the s bands, which pull its lower mark down to −11.8 eV, and can pull its centre too, which comes out at −3.03 eV, so neither is given as a value.", "Part of Bi 6p lies far down, among the s bands, which pull its lower mark down to −9.8 eV, and can pull its centre too, which comes out at −3.50 eV, so neither is given as a value.", "The highest energy at which K 3p holds most of the states is −12.97 eV, and the next band begins 0.35 eV above that."]}, "run_times": {"this_property": ["Our DFT code, r²SCAN+rVV10 single point with density of states (10 atoms, 4×4×4 k-mesh, 8×8×8 k-mesh for the density of states): 85 s on 16 vCPUs (Intel Xeon)."]}}